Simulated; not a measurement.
{"formula": "Zr4NbNi4P4", "space_group": "I4/m", "property": "relaxed structure and formation energy", "method": {"name": "r²SCAN", "program": "dft", "known_error": "On compounds other than oxides and halides in our tests, it missed measured formation enthalpies by 0.06 eV per atom and volumes by 1.6% on average. Its competing phases and elements may have used any of our builds. Put on one zero, their energies agreed within 0.13 meV per atom in nine of ten, but about one magnetic run in fifty ended in another state."}, "notes": ["A learned potential took the relaxation's first steps, and DFT finished it. No distortion of lower symmetry was looked for, except any that an order of spins or orbitals brings, so the crystal may be unstable against one.", "The hull is built from a list of measured and predicted phases of these elements, in the same method. Most of those were relaxed by a learned potential and then loosely by DFT, which in a few left the potential's cell as it was.", "In our tests the cohesive energies of 22 transition metals missed by 0.4 eV per atom on average, and a compound carries its elements' errors in proportion.", "The states at the Fermi level are averaged over about 0.1 eV.", "Our list of phases has no other structure of this formula, so none was compared."], "values": {"formation_energy_eV_per_atom": -1.127, "energy_above_hull_meV_per_atom": 42, "cohesive_energy_eV_per_atom": 5.85, "band_gap_eV": 0.0, "states_at_fermi_level_per_eV_per_atom": 0.66, "unenhanced_sommerfeld_coefficient_mJ_per_K2_per_mol_of_atoms": 1.55, "density_g_per_cm3": 7.2, "volume_Å3_per_atom": 14.49, "magnetic_order": "none", "dimensions_of_bonding": 3, "is_polar": false, "nearest_neighbours_Å": {"Ni–P": 2.26, "Zr–P": 2.69, "Nb–P": 2.72}, "neighbours": {"Zr": "5 P (2 at 2.69, 2 at 2.70 and 1 at 2.74 Å), 4 Ni (1 at 2.89, 2 at 2.90 and 1 at 2.94 Å), 2 Nb at 3.02 Å and 6 Zr (2 at 3.24, 2 at 3.41 and 2 at 3.64 Å)", "Nb": "4 P at 2.72 Å and 8 Zr at 3.02 Å", "Ni": "3 P (2 at 2.26 and 1 at 2.32 Å), 5 Ni (4 at 2.66 and 1 at 2.74 Å) and 4 Zr (1 at 2.89, 2 at 2.90 and 1 at 2.94 Å)", "P": "3 Ni (2 at 2.26 and 1 at 2.32 Å), 5 Zr (2 at 2.69, 2 at 2.70 and 1 at 2.74 Å) and 1 Nb at 2.72 Å"}, "shortest_distances_of_other_pairs_Å": {"Nb–Nb": 3.64}, "lowest_mixture_of_other_formulas": [{"formula": "ZrNiP", "space_group": "P6_3/mmc", "share_of_atoms": 0.791, "formation_energy_eV_per_atom": -1.253, "structure_is_from": "our own calculations"}, {"formula": "ZrNbP", "space_group": "Pnma", "share_of_atoms": 0.099, "formation_energy_eV_per_atom": -1.201, "structure_is_from": "the Materials Project"}, {"formula": "Nb4NiP", "space_group": "P4/nbm", "share_of_atoms": 0.066, "formation_energy_eV_per_atom": -0.605, "structure_is_from": "our own calculations"}, {"formula": "ZrNi3", "space_group": "P6_3/mmc", "share_of_atoms": 0.044, "formation_energy_eV_per_atom": -0.441, "structure_is_from": "the Materials Project"}], "energy_above_that_mixture_meV_per_atom": 42}, "structure": {"cell": {"a": 10.179, "c": 3.636}, "sites": [["Zr", "8h", 0.3011, 0.3717, 0], ["Nb", "2a", 0, 0, 0], ["Ni", "8h", 0.1083, 0.5799, 0], ["P", "8h", 0.0559, 0.2617, 0]], "relaxed_in": "r²SCAN", "before_relaxation": {"source": "a calculated one, made by putting other elements into a structure from the Materials Project or the Crystallography Open Database and relaxing it with the learned potential PET-OMat", "space_group": "I4/m", "cell": {"a": 10.224, "c": 3.64}, "sites": [["Zr", "8h", 0.3023, 0.3714, 0], ["Nb", "2a", 0, 0, 0], ["Ni", "8h", 0.1063, 0.5819, 0], ["P", "8h", 0.0568, 0.2623, 0]]}}, "notes_on_the_results": {"notes": ["Through its 5 P, Zr shares edges with 6 Zr, 2 Nb and 4 Ni, and corners with 8 Zr (Zr–P–Zr 135 to 137°), 1 Nb and 7 Ni. Through its 4 P, Nb shares edges with 8 Zr, and corners with 4 Zr and 12 Ni. Through its 3 P, Ni shares edges with 4 Zr, and corners with 7 Zr, 3 Nb and 6 Ni (Ni–P–Ni 71 to 107°).", "The formation energy is relative to ω-Zr (lower in r²SCAN than its usual form), bcc Nb, ferromagnetic fcc Ni and black P (measured enthalpies usually start from red P or else from white P, which lies higher).", "No lower state came from starting with parallel or opposed spins."]}, "run_times": {"relaxation_and_ground_state": ["r²SCAN single point, 12 runs: from 7 s (13 atoms, 160 k-points, light settings) to 1.9 min (26 atoms, 96 k-points, spin-polarised, light settings) on 4 vCPUs, summing to 6.2 min.", "r²SCAN relaxation (13 atoms, 192 k-points, 6 steps): 45 s on 4 vCPUs (Intel Xeon Platinum 8375C).", "r²SCAN single point with band energies (13 atoms, 324 k-points, bands at 195 k-points): 24 s on 4 vCPUs (AMD EPYC 9R45).", "Together these used 29 vCPU-minutes."]}}